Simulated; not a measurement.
{"formula": "LaCr(PO4)2", "space_group": "P-3", "property": "magnetic ground state among collinear orders", "method": {"name": "r²SCAN+U (U = 1 eV on Cr)", "program": "dft", "known_error": "On oxides and halides with a U in our tests, it told rightly whether a magnet has a net moment or is an antiferromagnet in 158 of 184, missed measured ordered moments by 0.3 μB on average, and gave an order to 10 of 11 that really have none. Its competing phases and elements may have used one too. Put on one zero, their energies agreed within 0.13 meV per atom in nine of ten, but about one magnetic run in fifty ended in another state."}, "notes": ["The moments are spins alone, and a site's is that within a sphere whose radius is about 0.4 of its atom's shortest bond.", "In our tests on oxides, the gap in r²SCAN with a U missed measured ones by 0.5 eV on average, and was about as often too wide as too narrow."], "caution": "Some of these results are doubtful; see the notes after them.", "structure": {"cell": {"a": 4.886, "c": 6.914}, "sites": [["La", "1a", 0, 0, 0], ["Cr", "1b", 0, 0, 0.5], ["P", "2d", "1/3", "2/3", 0.2526], ["O", "2d", "1/3", "2/3", 0.0306], ["O", "6g", 0.0743, 0.3374, 0.3174]], "relaxed_in": "r²SCAN+U (U = 1 eV on Cr)", "starting_structure": "a calculated one from the Alexandria database"}, "values": {"magnetic_order": "ferromagnetic", "kind_of_order_is_decided_in_this_method": false, "net_moment_μB_per_formula_unit": 3.0, "magnetisation_T": 0.24, "site_moments_μB": {"Cr": 2.43}, "list_of_orders": [{"order": "spins opposed in none of the Cr–Cr pairs at 4.89 Å and all at 6.91 Å", "energy_meV_per_magnetic_atom": -0.1}, {"order": "parallel spins", "energy_meV_per_magnetic_atom": 0}, {"order": "spins opposed in 2/3 of the Cr–Cr pairs at 4.89 Å and all at 6.91 Å", "energy_meV_per_magnetic_atom": 0.1}, {"order": "spins opposed in 2/3 of the Cr–Cr pairs at 4.89 Å and none at 6.91 Å", "energy_meV_per_magnetic_atom": 0.1}]}, "ground_state": {"method": "r²SCAN+U", "program": "dft", "energy_above_hull_meV_per_atom": 21}, "notes_on_the_results": {"notes": ["By their coarse meshes of k-points, the list's energies can be several meV off.", "The lowest orders that were compared lie within 1 meV per magnetic atom of each other, so in this method the crystal would order only below about 10 K, if at all, unless other pairs of spins couple more strongly.", "The magnetic order is undecided, since the lowest states are too close to rank with confidence. One of them has opposed spins and no net moment, and the values are for another.", "No state is clearly lower than this one, of those found from five collinear starts. The list's distances and energies, per Cr, are from rougher runs with fewer k-points, on the structure relaxed from parallel spins. With the full k-points, and relaxed only where that promised a gain, the best other state lies 0.1 meV per Cr lower. That is so slight that parallel spins are shown by convention. The gap depends on the order: in r²SCAN+U and on the same k-points, another state, with opposed spins and no net moment, has a gap that is 0.13 eV wider. The list leaves out the state without moments, which lies at +3638."]}}